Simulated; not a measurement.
{"formula": "CdSe", "space_group": "P6_3mc", "property": "point defect", "of": {"defect": "F on Se's site", "site": ["Se", "2b", "1/3", "2/3", 0.4379]}, "method": {"name": "DD-RSH-CAM supercell at one k-point, with the atoms held where r²SCAN+rVV10 left them after a search in PBEsol, and corrected for its size", "program": "VASP 6.6.1, with our DFT code for the band gap and the permittivities, and pydefect 0.10.1 for the correction", "known_error": "Seventeen donors' levels were 0.19 eV from measured ones on average, but the six deeper than 0.1 eV were 0.4 off and the worst 1.7."}, "notes": ["Charges from +1 to −1 were calculated, in a supercell of 56 atoms whose images lie 11.4 Å apart. There, at one mean-value k-point, away from Γ, VASP relaxed eleven defect structures with PBEsol, and then, with r²SCAN+rVV10, the best at each charge that the defect held. A relaxation stops, often at its first step in the second functional, once it is predicted to gain under 4 meV more in the first or 8 meV in the second, and that gain is counted. One that runs out of steps may have up to 50 meV left. The size correction (after Kumagai and Oba) uses a static permittivity of 9.7 to 9.9 by axis. Of two sites it is on the one that is lowest at a charge of +1, by 0.05 eV in PBEsol. Its other charges were started only there, and on another site its levels may differ.", "Only the nearest neighbours are listed, so longer bonds may be left out.", "A shallow level's depth isn't the hybrid's own, since the model takes its mass and permittivity from the study in r²SCAN.", "The remaining notes are on the crystal's structure and ground state.", "A crystal with this formula and space group has been made, but this one began from another, predicted structure, and needn't have the same arrangement of atoms."], "caution": "The crystal's structure or ground state is in some doubt; see the notes after the results.", "structure": {"cell": {"a": 4.316, "c": 14.081}, "sites": [["Cd", "2a", 0, 0, 0], ["Cd", "2b", "1/3", "2/3", 0.2501], ["Se", "2a", 0, 0, 0.1877], ["Se", "2b", "1/3", "2/3", 0.4379]], "relaxed_in": "r²SCAN+rVV10", "starting_structure": "a calculated one from the Open Quantum Materials Database"}, "values": {"host_band_gap_eV": 2.06, "stable_charges": [1, 0], "transition_levels": [{"charges": "+1/0", "above_valence_band_eV": 2.04, "below_conduction_band_eV": 0.02, "kind": "shallow donor"}]}, "ground_state": {"method": "r²SCAN+rVV10", "program": "our DFT code", "energy_above_hull_meV_per_atom": 0, "magnetic_order": "none"}, "notes_on_the_results": {"notes": ["VASP then ran DD-RSH-CAM on three of the defect's structures and on the perfect cell, with the atoms held. Those are the states that were stable in r²SCAN or might become so, and the hybrid hasn't tested any other charge. The valence-band top is the perfect cell's highest level, moved by r²SCAN's step from its k-point to the true top, and the gap of 2.1 eV is DD-RSH-CAM's by our DFT code. DD-RSH-CAM's share of exact exchange falls from 100% at short range to 16% at long range, which is the inverse of the crystal's electronic permittivity, and is half way between at 0.4 Å.", "As the Fermi level rises through the gap, the defect's charge goes from +1 to 0. (+1/0) is shallow: no deeper state of its electron was found, and a hydrogen-like model with a calculated band mass of 0.11 free-electron masses binds it by roughly 0.016 eV. No negative state was found to be stable in the gap (though the crossing (+1/−1) lies only 0.14 eV inside the conduction band).", "Counting from the valence-band top, the study from r²SCAN+rVV10's energies, in HSE06's gap of 1.6 eV, has (+1/0) shallow, about 0.016 eV from the conduction-band bottom by a hydrogen-like model.", "At a charge of +1, it has 3 Cd at 2.35 to 2.38 Å, where Se had 4 Cd at 2.64 Å (of which 1 Cd is now 3.79 Å away), and lies 0.6 Å off the site.", "The remaining notes are on the crystal's structure and ground state.", "At its size, the gap in r²SCAN+rVV10 is typically 20 to 40% too narrow, by our tests, and can be under half the real one."]}, "run_times": {"this_property": ["Our DFT code, r²SCAN DFPT permittivity and Born charges with their ground state (8 atoms, 147 k-points, 400-point k-mesh for the density and further k-points of its own for the field's response): 69 s on 16 vCPUs (AMD EPYC).", "Our DFT code, RPA@r²SCAN dielectric matrix at one q-point with its ground state (8 atoms, 4 k-points, 948 empty bands, 150 eV screening cutoff): 21 s on 16 vCPUs (AMD EPYC).", "Our DFT code, DD-RSH-CAM single point (8 atoms, 98 k-points): 50 s on 16 vCPUs (AMD EPYC).", "Our DFT code, r²SCAN single point, 2 runs (8 atoms): 8 s (54 k-points) and 14 s (243 k-points) on 4 vCPUs (AMD EPYC).", "Our DFT code, r²SCAN single point with band energies, 3 runs (8 atoms): from 9 s (54 k-points, bands at 3 k-points) to 13 s (54 k-points, bands at 46 k-points) on 4 vCPUs (AMD EPYC), summing to 34 s.", "Our DFT code, HSE06 single point (8 atoms, 98 k-points): 45 s on 16 vCPUs (AMD EPYC).", "Our DFT code, r²SCAN DFPT Γ-point phonons, permittivity and Born charges with their ground state (8 atoms, 147 k-points, 400-point k-mesh for the density and further k-points of its own for the field's response): 86 s on 16 vCPUs (AMD EPYC).", "pydefect, finite-size charge corrections, 12 runs: 2 to 3 s each on 4 vCPUs, summing to 26 s.", "Its runs, timed or not, include those on the perfect crystal, and the semilocal search for the defect's structures."]}}